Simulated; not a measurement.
{"formula": "Ca12AuZn6", "space_group": "Im-3", "property": "electric field gradients and quadrupole couplings", "method": {"name": "r²SCAN", "program": "dft", "known_error": "These runs use the DFT code's usual PAW data, as the ground state did."}, "notes": ["The gradients are for atoms at rest. Vzz is the tensor's principal value of largest size. A coupling is the size of eQVzz/h, for the isotope's tabulated quadrupole moment Q (Stone, IAEA, INDC(NDS)-0833, 2021).", "Spin–orbit coupling is left out, which can move the gradients at and beside Au. In our tests it moved some heavy elements' by next to nothing, and Bi's in Bi₂Se₃ by over half.", "The gradients are those of the magnetic state, whose order, uneven filling of the orbitals or slight distortion can give a site a gradient or an asymmetry that the structure's symmetry forbids. Where it makes a site's atoms differ, the largest is given. An NQR line leaves out the hyperfine field of that order, which would split it."], "caution": "Some of these results are doubtful; see the notes after them.", "structure": {"cell": {"a": 10.394}, "sites": [["Ca", "24g", 0, 0.183, 0.2904], ["Au", "2a", 0, 0, 0], ["Zn", "12e", 0.1212, 0, 0.5]], "relaxed_in": "r²SCAN", "starting_structure": "a calculated one from the Alexandria database"}, "values": {"sites": {"Ca": {"Vzz_1e21_V_per_m2": 1.47, "asymmetry": 0.52, "isotope": "43Ca", "quadrupole_coupling_size_MHz": 1.45, "highest_NQR_line_MHz": 0.303}, "Au": {"Vzz_1e21_V_per_m2": 0.0}, "Zn": {"Vzz_1e21_V_per_m2": 3.54, "asymmetry": 0.99, "isotope": "67Zn", "quadrupole_coupling_size_MHz": 10.4, "highest_NQR_line_MHz": 2.76}}}, "ground_state": {"method": "r²SCAN", "program": "dft", "energy_above_hull_meV_per_atom": 72, "magnetic_order": "ferromagnetic", "kind_of_order_is_decided_in_this_method": false}, "notes_on_the_results": {"notes": ["At Ca, a coarser mesh of k-points may change the gradient by up to a quarter, or by 0.04 × 10²¹ V/m² where it is small.", "Where the asymmetry is near 1, Vzz's sign and axis say little.", "The remaining notes are on the crystal's structure and ground state.", "The magnetic order is undecided, since no order with opposed spins was tried. DFT often gives a metal weak moments that the real one lacks, so this one's may not be real."]}, "run_times": {"this_property": ["r²SCAN single point with electric field gradients (19 atoms, 7×7×7 k-mesh, spin-polarised): 5.0 min on 4 vCPUs (Intel Xeon).", "r²SCAN single point with electric field gradients on a coarser k-mesh as a check (19 atoms, 6×6×6 k-mesh, spin-polarised): 8.5 min on 4 vCPUs (Intel Xeon).", "Together these used 54 vCPU-minutes."]}}